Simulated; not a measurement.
{"material": "amorphous SiO₂/largely crystalline HfO₂ with an oxide layer of 50% Bi and 50% Ge", "family": "dipole layers between amorphous silica and largely crystalline hafnia", "design": {"dopant": "Ge", "codopant": "Bi", "share": 50}, "added_cations_1e14_per_cm2": {"Bi": 3.63, "Ge": 3.63}, "method": "Learned potentials made this structure. NEP89 quenched the two films, and PET-MAD relaxed them, and then, with every mass set to 25 u, melted the middle of the stack at 5000 K, held it at 3200 K for 4.5 ps, cooled it to 1400 K in 9 ps and then to 100 K, and relaxed it. r²SCAN at 500 eV (PAW, Γ point, dipole correction) then relaxed it for up to 12 steps, towards 0.12 eV/Å. Atoms tagged 0 stayed where the potentials put them, and those tagged 2 moved as one body. The undoped stacks' and crystalline oxides' values were calculated beforehand in the DFT code, with the same PAW files. A threshold shift is the vacuum step of a blank, which is the same stack with a layer of HfO₂, less this stack's.", "check_against_measurements": "This method missed its check: for six elements, differences between mean shifts were 0.32 V off, where 0.25 was allowed and predicting no change gives 0.44. That supports a large change's direction, and not its size. The other quantities are unchecked. No measured shift was compared for Bi. No measured shift was compared for Ge.", "limits": "There is no silicon channel, gate metal or fixed charge, and the layer was put at the interface by hand. The potentials have no explicit long-range electrostatics. PET-MAD's energies favour large dipoles more than r²SCAN's do, so it probably exaggerates differences between layers. The slab's free faces can set its gap. The melt's height is fixed by an assumed volume for each oxide, which the added thickness mostly repeats.", "note": "This is one small glass. Its step scatters from glass to glass by 0.6 to 1.2 V, depending on the layer, so only the mean of many is a prediction. A state's shares are as the DFT code divides it among the atoms, and another division would give other shares.", "zero_of_the_shifts": "The blank only adds HfO₂ to HfO₂, which should shift nothing, yet its vacuum step lies 0.26 ± 0.05 V from that of the stack with no layer, for an unknown cause. So the zero of these shifts is unsure by about that much, and those from the blank were mostly more negative than the measured ones.", "threshold_shift_of_all_cells_V": {"mean": -0.493, "standard_error": 0.067, "cells": 128, "mean_from_the_stack_with_no_layer": -0.228}, "r2SCAN": {"vacuum_step_hafnia_less_silica_eV": -1.891, "slab_gap_eV": 3.828, "highest_filled_state_shares": {"O": 0.85, "Si": 0.0, "Hf": 0.04, "Ge": 0.0, "Bi": 0.11}, "lowest_empty_state_shares": {"O": 0.48, "Si": 0.01, "Hf": 0.08, "Ge": 0.03, "Bi": 0.41}, "threshold_shift_V": 0.231, "largest_force_left_eV_per_angstrom": 0.117, "dopants": {"Bi": {"effective_coordination_number": 3.83, "oxygen_bond_angstrom": 2.209, "share_of_its_oxygens_on_Si": 0.13, "share_of_its_oxygens_on_Hf": 0.8}, "Ge": {"effective_coordination_number": 3.98, "oxygen_bond_angstrom": 1.754, "share_of_its_oxygens_on_Si": 0.29, "share_of_its_oxygens_on_Hf": 0.5}}, "Si_O_Si_bridges": 44, "oxygens_on_one_Si": 8, "O_O_bonds": 0}, "structure_from_the_learned_potentials": {"cell_angstrom": [10.5, 10.5, 29.0], "elements": "O O O O O O Si O O O O Si O Si O O O O O O Si Si O O O Si O O Si Si O O Si O O O Si Si O O O Si O Si O Si O O O O O Si Si Si O O Si Si O Si O Si O Si O O O Si O O O Si O Hf Hf O O Hf O Hf Hf O O Hf O O Hf O O O O O Hf Hf Hf O O O O O O Hf O Hf O O O Hf O Hf O Hf Hf Hf O O Hf O O O O O O Hf O O O O O O O O Hf O O O Hf Hf O O Hf Hf O O Ge O Ge O O O O Bi Ge Bi O O O Bi Ge O O Bi O O O O", "tags": "0111001010010010101010111001010000101100101101000110011100100100110111011222112211222222211111112221222212221112211111212111122211211221212221111111111111111111111111", "positions_angstrom": [[5.513, 0.102, 5.345], [9.597, 0.649, 9.605], [0.059, 6.64, 12.147], [6.309, 6.93, 10.015], [1.048, 9.253, 6.108], [4.401, 6.578, 8.233], [4.304, 3.715, 9.456], [0.268, 1.223, 5.303], [5.505, 0.675, 12.213], [9.171, 1.807, 7.29], [7.974, 6.078, 5.175], [5.251, 2.249, 11.874], [6.774, 4.021, 6.154], [9.333, 6.546, 7.917], [8.126, 0.022, 11.788], [2.059, 8.61, 8.422], [9.788, 8.782, 10.646], [5.366, 3.629, 8.235], [9.496, 6.476, 9.525], [2.837, 3.448, 8.795], [5.176, 7.652, 9.127], [8.251, 4.642, 5.954], [4.085, 5.002, 10.472], [8.203, 7.053, 11.777], [6.71, 2.947, 12.027], [6.03, 10.327, 8.359], [4.247, 4.987, 6.191], [6.429, 0.05, 9.88], [10.263, 1.562, 8.442], [2.543, 8.392, 9.969], [8.074, 7.434, 7.362], [4.642, 2.486, 5.936], [9.298, 1.867, 5.67], [9.106, 3.44, 5.232], [0.154, 0.367, 12.048], [2.879, 0.58, 5.844], [6.565, 10.23, 11.461], [2.708, 5.546, 11.233], [4.71, 0.629, 7.818], [7.489, 8.835, 5.249], [2.598, 0.66, 13.059], [4.408, 0.924, 6.228], [2.165, 6.889, 10.469], [1.758, 0.472, 11.718], [7.22, 0.104, 7.305], [6.248, 5.934, 14.15], [5.75, 8.758, 8.121], [9.016, 5.047, 7.343], [2.831, 7.26, 6.288], [1.967, 1.727, 10.696], [2.057, 9.59, 10.911], [1.318, 0.357, 6.224], [1.547, 7.996, 7.014], [1.66, 3.111, 9.908], [2.924, 5.864, 12.813], [1.634, 4.339, 10.981], [7.268, 7.373, 5.929], [4.265, 6.544, 6.611], [6.222, 8.729, 11.937], [5.257, 3.793, 6.623], [1.049, 0.831, 7.761], [6.619, 7.206, 11.571], [5.643, 7.14, 5.969], [7.098, 10.354, 5.693], [4.74, 2.458, 10.377], [4.159, 8.442, 10.089], [0.276, 7.023, 7.297], [9.54, 10.346, 11.003], [5.937, 6.146, 12.56], [0.261, 2.95, 9.12], [8.124, 0.929, 5.032], [9.617, 7.201, 10.966], [0.71, 2.133, 17.938], [0.432, 1.923, 23.538], [0.432, 7.178, 23.536], [5.685, 3.076, 23.959], [3.906, 0.274, 18.517], [7.495, 3.571, 19.607], [9.186, 8.328, 23.961], [9.183, 9.763, 22.432], [0.264, 0.929, 19.784], [8.786, 1.786, 19.495], [2.177, 8.325, 23.962], [7.432, 7.179, 23.541], [7.432, 0.674, 21.951], [3.931, 0.674, 21.949], [2.182, 4.512, 22.439], [5.682, 8.327, 23.969], [9.182, 5.885, 23.91], [5.499, 9.899, 20.363], [5.817, 4.689, 20.369], [3.071, 5.563, 17.918], [2.978, 2.288, 14.258], [3.76, 8.852, 19.65], [7.321, 0.261, 19.696], [3.527, 8.395, 17.618], [7.436, 3.4, 22.145], [3.932, 5.925, 21.954], [0.435, 5.916, 21.957], [7.576, 3.298, 17.616], [0.434, 3.391, 22.147], [3.932, 7.176, 23.541], [5.679, 0.636, 23.906], [2.181, 9.761, 22.431], [6.572, 0.574, 17.701], [0.432, 8.64, 22.138], [2.185, 5.883, 23.911], [5.684, 4.516, 22.435], [3.391, 1.258, 15.916], [4.093, 1.605, 19.989], [2.257, 9.913, 20.396], [5.682, 9.764, 22.437], [9.186, 4.514, 22.438], [7.288, 6.987, 19.96], [2.612, 7.183, 20.033], [9.435, 7.264, 19.777], [1.944, 3.576, 18.612], [7.523, 8.742, 18.914], [2.18, 3.073, 23.967], [7.464, 5.638, 18.605], [3.932, 3.399, 22.15], [8.922, 3.45, 13.238], [2.108, 4.73, 20.329], [4.044, 5.56, 19.791], [5.24, 7.24, 19.753], [9.181, 0.633, 23.905], [3.933, 8.647, 22.152], [0.432, 0.666, 21.953], [9.173, 7.422, 16.758], [9.069, 4.472, 20.402], [7.431, 5.926, 21.957], [1.057, 2.645, 13.954], [9.525, 8.682, 18.229], [9.182, 3.075, 23.964], [5.68, 5.885, 23.909], [4.873, 6.405, 14.895], [7.432, 1.93, 23.534], [0.723, 6.32, 19.847], [7.431, 8.647, 22.15], [2.181, 0.631, 23.903], [3.931, 1.926, 23.535], [7.866, 1.648, 16.587], [0.384, 4.935, 18.382], [3.929, 3.395, 18.987], [7.271, 3.074, 13.66], [9.64, 2.526, 15.813], [10.175, 3.504, 14.424], [0.93, 7.494, 18.073], [4.311, 2.91, 12.975], [6.1, 1.992, 20.0], [9.074, 10.483, 16.821], [0.556, 0.725, 16.4], [2.421, 7.068, 17.224], [4.704, 10.298, 16.639], [9.264, 9.976, 20.277], [7.596, 6.713, 14.572], [3.039, 4.15, 15.143], [9.029, 5.299, 17.095], [3.262, 5.742, 14.542], [0.561, 10.096, 18.305], [7.04, 1.751, 14.795], [9.655, 7.089, 14.094], [6.49, 4.373, 14.529], [10.291, 5.202, 14.905], [2.228, 6.886, 15.48], [2.007, 2.092, 20.055]]}, "structure_after_r2SCAN": {"cell_angstrom": [10.5, 10.5, 29.0], "elements": "O O O O O O Si O O O O Si O Si O O O O O O Si Si O O O Si O O Si Si O O Si O O O Si Si O O O Si O Si O Si O O O O O Si Si Si O O Si Si O Si O Si O Si O O O Si O O O Si O Hf Hf O O Hf O Hf Hf O O Hf O O Hf O O O O O Hf Hf Hf O O O O O O Hf O Hf O O O Hf O Hf O Hf Hf Hf O O Hf O O O O O O Hf O O O O O O O O Hf O O O Hf Hf O O Hf Hf O O Ge O Ge O O O O Bi Ge Bi O O O Bi Ge O O Bi O O O O", "tags": "0111001010010010101010111001010000101100101101000110011100100100110111011222112211222222211111112221222212221112211111212111122211211221212221111111111111111111111111", "positions_angstrom": [[5.513, 0.102, 5.345], [9.586, 0.675, 9.609], [0.064, 6.659, 12.099], [6.322, 6.957, 10.018], [1.048, 9.253, 6.108], [4.401, 6.578, 8.233], [4.302, 3.714, 9.447], [0.268, 1.223, 5.303], [5.581, 0.733, 12.226], [9.171, 1.807, 7.29], [7.974, 6.078, 5.175], [5.354, 2.296, 11.824], [6.774, 4.021, 6.154], [9.333, 6.546, 7.917], [8.156, -0.062, 11.766], [2.059, 8.61, 8.422], [9.897, 8.802, 10.556], [5.366, 3.629, 8.235], [9.465, 6.475, 9.523], [2.837, 3.448, 8.795], [5.177, 7.653, 9.124], [8.251, 4.642, 5.954], [4.096, 5.008, 10.453], [8.233, 7.259, 11.766], [6.832, 2.961, 11.889], [6.03, 10.327, 8.359], [4.247, 4.987, 6.191], [6.426, 0.056, 9.881], [10.263, 1.562, 8.442], [2.552, 8.415, 9.965], [8.074, 7.434, 7.362], [4.642, 2.486, 5.936], [9.298, 1.867, 5.67], [9.106, 3.44, 5.232], [0.174, 0.359, 12.045], [2.879, 0.58, 5.844], [6.578, 10.233, 11.458], [2.72, 5.565, 11.2], [4.71, 0.629, 7.818], [7.489, 8.835, 5.249], [2.632, 0.734, 13.028], [4.408, 0.924, 6.228], [2.169, 6.915, 10.461], [1.774, 0.509, 11.698], [7.22, 0.104, 7.305], [6.35, 5.923, 14.13], [5.75, 8.758, 8.121], [9.016, 5.047, 7.343], [2.831, 7.26, 6.288], [1.949, 1.754, 10.672], [2.1, 9.626, 10.909], [1.318, 0.357, 6.224], [1.547, 7.996, 7.014], [1.644, 3.136, 9.89], [2.985, 5.88, 12.774], [1.629, 4.376, 10.949], [7.268, 7.373, 5.929], [4.265, 6.544, 6.611], [6.15, 8.758, 11.95], [5.257, 3.793, 6.623], [1.049, 0.831, 7.761], [6.641, 7.267, 11.564], [5.643, 7.14, 5.969], [7.098, 10.354, 5.693], [4.744, 2.455, 10.364], [4.164, 8.447, 10.083], [0.276, 7.023, 7.297], [9.575, 10.335, 10.979], [6.046, 6.154, 12.544], [0.253, 2.965, 9.096], [8.124, 0.929, 5.032], [9.641, 7.244, 10.926], [0.958, 2.372, 17.731], [0.659, 2.22, 23.355], [0.66, 7.475, 23.353], [5.912, 3.373, 23.777], [4.14, 0.526, 18.342], [7.717, 3.835, 19.417], [9.413, 8.625, 23.778], [9.41, 10.06, 22.249], [0.532, 1.178, 19.586], [9.009, 2.05, 19.288], [2.404, 8.622, 23.779], [7.659, 7.476, 23.358], [7.659, 0.971, 21.769], [4.159, 0.971, 21.766], [2.41, 4.809, 22.256], [5.91, 8.624, 23.786], [9.41, 6.182, 23.727], [5.724, 10.182, 20.187], [6.055, 4.989, 20.189], [3.294, 5.836, 17.736], [3.057, 2.42, 14.127], [3.979, 9.12, 19.472], [7.547, 0.527, 19.516], [3.72, 8.667, 17.427], [7.663, 3.697, 21.962], [4.16, 6.222, 21.771], [0.663, 6.214, 21.774], [7.782, 3.551, 17.431], [0.661, 3.688, 21.964], [4.159, 7.473, 23.358], [5.907, 0.933, 23.723], [2.408, 10.058, 22.248], [6.77, 0.837, 17.534], [0.66, 8.938, 21.955], [2.412, 6.18, 23.728], [5.911, 4.813, 22.252], [3.522, 1.406, 15.774], [4.316, 1.883, 19.801], [2.476, 10.214, 20.21], [5.909, 10.061, 22.254], [9.413, 4.811, 22.255], [7.507, 7.239, 19.774], [2.825, 7.456, 19.833], [9.64, 7.514, 19.597], [2.185, 3.85, 18.382], [7.746, 9.007, 18.742], [2.408, 3.37, 23.784], [7.668, 5.912, 18.402], [4.16, 3.696, 21.967], [9.028, 3.714, 13.077], [2.34, 4.999, 20.139], [4.27, 5.833, 19.602], [5.45, 7.523, 19.55], [9.408, 0.93, 23.722], [4.16, 8.944, 21.969], [0.659, 0.964, 21.77], [9.386, 7.676, 16.559], [9.28, 4.776, 20.214], [7.658, 6.223, 21.774], [1.181, 2.883, 13.641], [9.735, 8.931, 18.041], [9.41, 3.372, 23.782], [5.908, 6.182, 23.726], [4.973, 6.377, 14.876], [7.66, 2.227, 23.351], [0.925, 6.562, 19.656], [7.659, 8.944, 21.967], [2.408, 0.928, 23.72], [4.159, 2.223, 23.352], [8.084, 1.875, 16.424], [0.605, 5.174, 18.196], [4.166, 3.671, 18.795], [7.434, 3.154, 13.501], [9.832, 2.76, 15.615], [10.339, 3.75, 14.211], [1.128, 7.739, 17.899], [4.462, 3.014, 12.938], [6.325, 2.271, 19.818], [9.274, 10.719, 16.679], [0.756, 0.952, 16.212], [2.617, 7.33, 17.054], [4.929, 10.515, 16.469], [9.502, 10.252, 20.099], [7.695, 6.689, 14.595], [3.024, 4.244, 15.151], [9.212, 5.531, 16.908], [3.335, 5.811, 14.497], [0.79, 10.332, 18.112], [7.293, 1.805, 14.618], [9.693, 7.279, 13.995], [6.577, 4.35, 14.439], [10.482, 5.427, 14.748], [2.383, 7.092, 15.326], [2.238, 2.372, 19.853]]}, "run_times": ["melt and quench of 2 cells with the learned potential PET-MAD, 64 runs (166 atoms): 2,166 to 7,622 s each on 4 vCPUs (AMD EPYC, Intel Xeon).", "r²SCAN relaxation, 128 runs (166 atoms): 136 to 1,329 s each on 16 vCPUs (AMD EPYC, Intel Xeon).", "HSE06 single point, 4 runs (166 atoms): 404 to 640 s each on 16 vCPUs (AMD EPYC, Intel Xeon)."]}